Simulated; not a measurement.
{"formula": "CoGa4Al", "space_group": "I4/mcm", "property": "phonon-limited electrical resistivity", "method": {"name": "Harmonic phonons and their coupling to the electrons by linear response in r²SCAN, without spin–orbit coupling, and then the Boltzmann equation, whose result our own script scales to the converged plasma energy", "program": "dft", "known_error": "In our tests it gave 0.35 to 1.6 times the measured resistivities of 37 compounds, and typically 0.85 times."}, "notes": ["The mesh of phonons stands for a supercell 13 Å wide. The electrons' smearing of 0.4 eV, with which the phonons were calculated, can hide a weak charge-density wave. For the sums over the Fermi surface, the phonons and their coupling were interpolated onto a much denser mesh.", "The resistivity that is given without an axis is the inverse of the conductivity's mean over directions, the mean free path is a mean too, and the plasma energy a root mean square.", "In our tests on 20 superconductors, λ in r²SCAN was typically 1.5 times the value inferred from experiment.", "The remaining notes are on the crystal's structure and ground state.", "r²SCAN puts the magnetic metals Cr, Fe and Co too low in energy beside many of their compounds, so one that has been made can seem unstable, most of all where that element is among its competing phases."], "caution": "Some of these results are doubtful; see the notes after them.", "values": {"resistivity_300K_microohm_cm": 90, "resistivity_by_axis_300K_microohm_cm": {"a": 100, "c": 71}, "resistivity_rise_300K_percent_per_K": 0.36, "resistivity_77K_microohm_cm": 15, "resistivity_of_8nm_wire_along_best_of_three_axes_300K_microohm_cm": 89, "current_weighted_mean_free_path_300K_nm": 2.9, "drude_lifetime_300K_fs": 6.4, "electronic_thermal_conductivity_by_wiedemann_franz_300K_W_per_m_K": 8.2, "plasma_energy_eV": 2.9, "plasma_energy_by_axis_eV": {"a": 2.8, "c": 3.2}, "root_mean_square_fermi_speed_1e6_m_per_s": 0.37, "states_of_both_spins_at_fermi_level_per_eV_per_atom": 0.37, "electron_phonon_coupling_lambda": 0.67, "transport_electron_phonon_coupling": 0.67, "phonon_energy_below_which_half_of_the_transport_coupling_lies_meV": 14, "phonon_energy_below_which_half_of_the_resistivity_at_77K_lies_meV": 10}, "structure": {"cell": {"a": 6.283, "c": 9.33}, "sites": [["Co", "4a", 0, 0, 0.25], ["Ga", "16l", 0.1554, 0.6554, 0.1441], ["Al", "4c", 0, 0, 0]], "relaxed_in": "r²SCAN", "starting_structure": "a calculated one from the Alexandria database"}, "ground_state": {"method": "r²SCAN", "program": "dft", "energy_above_hull_meV_per_atom": 36, "magnetic_order": "none"}, "notes_on_the_results": {"notes": ["In μΩ cm, the resistivity is 1207 times the transport coupling, λ_tr, over the square of the plasma energy in eV, times 0.96 for how fully 300 K excites the phonons, and times 0.99 for the rest: the current favours the states that scatter least, and the bands change within kT of the Fermi level. The rise with temperature and the value at 77 K are by Ziman's formula, which at 77 K lay 10 to 80% above the full Boltzmann equation in our tests.", "The mean free path is so short that a real crystal's resistivity would begin to saturate, below the value given. The wire is a square one along c, the best of three directions at right angles, whose walls scatter every electron diffusely. Wires in other directions may differ: in our two tests on cubic metals, they gave up to 7% more in NiAl, and about twice as much in ReO₃.", "The mean free path isn't scaled to the converged plasma energy, and its convergence with the mesh for the Fermi surface wasn't checked. With an eighth of the points on the mesh for the Fermi surface, the resistivity comes out 1% lower, and changes by up to 2% along single directions, and the wire's differs by 1%. The full mesh's density of states is within 3% of the converged one. The phonons' own mesh wasn't refined."]}, "run_times": {"this_property": ["r²SCAN single point, 2 runs (12 atoms): 6 s (75 k-points) and 16 s (8×8×8 k-mesh) on 4 vCPUs (Intel Xeon).", "r²SCAN relaxation (12 atoms, 5×5×5 k-mesh, 5 steps): 23 s on 4 vCPUs (Intel Xeon).", "r²SCAN relaxation, 2 runs (12 atoms): 3 s (200 k-points, 4 steps) and 17 s (8×8×8 k-mesh, 5 steps) on 16 vCPUs.", "r²SCAN DFPT electron–phonon coupling with its ground state, Boltzmann resistivity and Eliashberg equations (12 atoms, 6×6×6 k-mesh, 2×2×2 q-mesh, 14×14×14 fine k- and q-mesh): 25 min on 60 vCPUs (Intel Xeon).", "Together these used 25 vCPU-hours."]}}